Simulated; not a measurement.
{"formula": "K12PaO7", "space_group": "R-3", "property": "electric field gradients and quadrupole couplings", "method": {"name": "r²SCAN+rVV10", "program": "dft", "known_error": "In our tests on 74 crystals, none a known magnet or with a U, 83 quadrupole couplings lay typically 10% from the measured ones, but small ones can be far off, and in four salts with nearly degenerate d orbitals Fe's Mössbauer splittings were mostly 1.6 to 3 times too large."}, "notes": ["The gradients are for atoms at rest. Vzz is the tensor's principal value of largest size. A coupling is the size of eQVzz/h, for the isotope's tabulated quadrupole moment Q (Stone, IAEA, INDC(NDS)-0833, 2021). A site's number counts its element's sites in the structure's order.", "Spin–orbit coupling is left out, which can move the gradients at and beside Pa. In our tests it moved some heavy elements' by next to nothing, and Bi's in Bi₂Se₃ by over half.", "The gradients are those of the magnetic state, whose order, uneven filling of the orbitals or slight distortion can give a site a gradient or an asymmetry that the structure's symmetry forbids. Where it makes a site's atoms differ, the largest is given. An NQR line leaves out the hyperfine field of that order, which would split it.", "The remaining notes are on the crystal's structure and ground state.", "Few compounds of Pa have been made, so a missing competing phase is likelier than usual.", "DFT can miss strong correlation in the 5f bands of protactinium, so the real states at the Fermi level may be quite different.", "Without a U, r²SCAN+rVV10 can turn an insulating oxide or halide with moments into a metal.", "r²SCAN+rVV10 can give a metal moments that are too large, or that the real one lacks, and can choose the wrong order."], "caution": "Some of these results are doubtful; see the notes after them.", "values": {"sites": {"K1": {"Vzz_1e21_V_per_m2": -2.81, "asymmetry": 0.22, "Vzz_axis": "at 40° to its shortest bond (to O)", "isotope": "39K", "quadrupole_coupling_size_MHz": 4.09, "highest_NQR_line_MHz": 2.06}, "K2": {"Vzz_1e21_V_per_m2": 4.57, "asymmetry": 0.62, "Vzz_axis": "at 90° to its shortest bond (to O)", "isotope": "39K", "quadrupole_coupling_size_MHz": 6.66, "highest_NQR_line_MHz": 3.53}, "Pa": {"Vzz_1e21_V_per_m2": null}, "O1": {"Vzz_1e21_V_per_m2": -2.2, "asymmetry": 0.0, "isotope": "17O", "quadrupole_coupling_size_MHz": 1.36, "highest_NQR_line_MHz": 0.408}, "O2": {"Vzz_1e21_V_per_m2": 0.91, "asymmetry": 0.93, "isotope": "17O", "quadrupole_coupling_size_MHz": 0.564, "highest_NQR_line_MHz": 0.151}}}, "structure": {"cell": {"a": 14.467, "c": 9.754}, "sites": [["K", "18f", 0.0447, 0.148, 0.3213], ["K", "18f", 0.0498, 0.5851, 0.6643], ["Pa", "3a", 0, 0, 0], ["O", "3b", 0, 0, 0.5], ["O", "18f", 0.0388, 0.1418, 0.8721]], "relaxed_in": "r²SCAN+rVV10", "starting_structure": "a calculated one from the Alexandria database"}, "ground_state": {"method": "r²SCAN+rVV10", "program": "dft", "energy_above_hull_meV_per_atom": 48, "magnetic_order": "ferromagnetic", "kind_of_order_is_decided_in_this_method": false}, "notes_on_the_results": {"notes": ["In 10²¹ V/m², Vzz comes out as +13.9 (asymmetry 0.00) at Pa. That isn't given as a value, since the f shell may be partly filled, and this calculation can't be relied on for which of its orbitals are filled.", "At O1 and O2, a coarser mesh of k-points may change the gradient by up to a quarter, or by 0.04 × 10²¹ V/m² where it is small.", "Where the asymmetry is near 1, Vzz's sign and axis say little.", "The remaining notes are on the crystal's structure and ground state.", "The magnetic order is undecided, since a rougher run with opposed spins, which are slight within the atomic spheres, ended near or below parallel spins and wasn't followed up."]}, "run_times": {"this_property": ["r²SCAN+rVV10 single point with electric field gradients, 2 runs (20 atoms, spin-polarised): 91 s (176 k-points) and 2.5 min (7×7×7 k-mesh) on 16 vCPUs (Intel Xeon)."]}}